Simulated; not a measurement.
{"formula": "Hg4TeS3", "space_group": "Pmn2_1", "property": "surface energy and work function", "of": {"face": "(1 1 0)", "termination": "Te, with Hg at 0.08 Å beneath it as cut"}, "method": {"name": "r²SCAN+rVV10 on a slab", "program": "dft", "known_error": "In our r²SCAN tests, work functions were 0.2 eV too low on average and up to 0.7 (37 faces of 16 crystals), and five elements' mean surface energies within 21% of measurement; compounds' are untested."}, "notes": ["The surface stress is rough: in our test on one face of a metal, it went from 0.8 to 1.9 N/m with the mesh and the thickness.", "The cut breaks 5.1 Hg–S (2.57 to 2.59 Å) and 2.5 Hg–Te (2.80 Å) bonds per nm², for the two new faces together.", "The slab is bare and stoichiometric. A learned potential (PET-OMat) chose its cut and starting positions, from which r²SCAN+rVV10 relaxed it. A reconstruction may have been missed, and no other thickness was tried.", "The values leave out spin–orbit coupling."], "caution": "Some of these results are doubtful; see the notes after them.", "values": {"surface_energy_J_per_m2": 0.28, "work_function_eV": null, "tensile_surface_stress_averaged_over_directions_N_per_m": 0.4, "outer_atoms_move_out_from_slab_middle_A": {"Te": 0.35}}, "structure": {"cell": {"a": 8.534, "b": 7.395, "c": 7.014}, "sites": [["Hg", "2a", 0, 0.1493, 0], ["Hg", "2a", 0, 0.8071, 0.4663], ["Hg", "4b", 0.2368, 0.656, 0.9555], ["Te", "2a", 0, 0.1641, 0.5985], ["S", "2a", 0, 0.8191, 0.0993], ["S", "4b", 0.2459, 0.3345, 0.0929]], "relaxed_in": "r²SCAN+rVV10", "starting_structure": "a calculated one from the Alexandria database", "slab": {"atoms": 32, "thickness_A": 11.2, "surface_cell": {"a": 7.01, "b": 11.29, "gamma": 90.0}}}, "ground_state": {"method": "r²SCAN+rVV10", "program": "dft", "energy_above_hull_meV_per_atom": 46, "magnetic_order": "none"}, "notes_on_the_results": {"notes": ["The crystal has next to no gap, but the slab has one of 0.90 eV, and its Fermi level is taken at the middle of that. So its levels are unreliable, and aren't given as values.", "The atoms of so soft a crystal can stay where the learned potential left them, with forces under the limit, so the outer atoms' moves are unsure.", "Another cut of this face gives 0.27 J/m².", "The remaining notes are on the crystal's structure and ground state.", "The ground state's bands, in r²SCAN+rVV10, touch or overlap only slightly, and that functional can close a real gap."]}, "run_times": {"this_property": ["The learned potential PET-OMat, first guess at the structure, which DFT may not use (16 atoms): 9 s on 4 vCPUs (AMD EPYC).", "The learned potential PET-OMat, screening and relaxations of candidate slabs, 3 runs (at most 112 atoms): from 65 s (1 face) to 6.2 min (13 faces) on 16 vCPUs, summing to 8.7 min.", "r²SCAN+rVV10 relaxation in a fixed cell, 5 runs (32 atoms, cell with vacuum): from 64 s (30 k-points, 5 steps) to 2.3 min (24 k-points, 8 steps) on 16 vCPUs (AMD EPYC), summing to 8.4 min.", "r²SCAN+rVV10 single point, 8 runs: from 39 s (16 atoms, 504 k-points) to 1.9 min (32 atoms, 64 k-points, cell with vacuum) on 16 vCPUs (AMD EPYC), summing to 8.6 min.", "r²SCAN+rVV10 single point with band energies, 5 runs (32 atoms, cell with vacuum): from 84 s (56 k-points, bands at 16 k-points) to 2.5 min (64 k-points, bands at 20 k-points) on 16 vCPUs (AMD EPYC), summing to 8.9 min.", "Together these used 9.2 vCPU-hours.", "These runs were for 5 cuts of its faces together."]}}